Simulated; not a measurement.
{"formula": "Ca3Pd8Pt", "space_group": "R-3m", "property": "optical response and colour of a metal", "method": {"name": "r²SCAN", "program": "dft", "known_error": "In our tests on 21 metals, its reflectance near 633 nm missed the measured one by 4 percentage points in the median, but by 19 to 28 in copper, TiN and AuAl₂, and in an earlier test by 38 in VN."}, "notes": ["The spectrum is that of independent particles, without local fields or spin–orbit coupling. The free electrons' damping isn't calculated, but taken as 0.1 eV. The transitions between bands are smeared by 0.1 eV, and their lifetimes, which would smooth peaks and dips, are left out.", "A reflectance is a flat surface's at normal incidence, and the colour is that of its mirror reflection in daylight. They and ε are means over polarisations. The film is free-standing and has that mean ε, and the sunlight is AM1.5G. The sphere is far smaller than the wavelength, and a value for a range is a mean over photon energy.", "The lowest plasmon is taken as the first energy at which ε₁ rises through zero with an ε₂ under 2, or under 5 if that zero is sharp. The strongest peak of energy loss can lie far higher. Over 8 eV ε₁ often grazes zero, so the plasmon can be many eV wide, and another zero could have counted. Its energy hasn't been tested against measurement."], "values": {"unscreened_plasma_energy_of_free_electrons_eV": 3.17, "least_unscreened_plasma_energy_over_polarisations_eV": 2.46, "polarisation_of_plasmon_and_onset": "across c", "lowest_plasmon_eV": 8.84, "interband_onset_eV": null, "reflectance_percent": {"450 nm": 52, "550 nm": 61, "633 nm": 64, "650 nm": 63}, "permittivity_at_633_nm": {"ε1": -9.2, "ε2": 20}, "interband_ε2": {"0.5 eV": 62, "0.75 eV": 50, "1 eV": 59, "1.25 eV": 35, "1.5 eV": 25, "2 eV": 18, "3 eV": 9.1, "5 eV": 5.1}, "plasmonic_quality_−ε1/ε2_at_633_nm": 0.47, "colour_CIELAB": {"L*": 82, "a*": 0, "b*": 7, "C*": 7}, "sunlight_absorbed_by_an_opaque_piece_percent": 37, "daylight_through_a_10_nm_film_percent": 27, "width_of_hyperbolic_range_eV": 0.0, "absorption_of_a_small_sphere_in_water_um2_per_um3": {"400 to 700 nm": 21, "700 to 1350 nm": 4.7}, "mean_interband_ε2_from_800_to_2500_nm": 45}, "structure": {"cell": {"a": 5.34, "c": 26.62}, "sites": [["Ca", "3a", 0, 0, 0], ["Ca", "6c", 0, 0, 0.1404], ["Pd", "6c", 0, 0, 0.3326], ["Pd", "18h", 0.1657, 0.8343, 0.2487], ["Pt", "3b", 0, 0, 0.5]], "relaxed_in": "r²SCAN", "starting_structure": "a calculated one from the Open Quantum Materials Database"}, "ground_state": {"method": "r²SCAN", "program": "dft", "energy_above_hull_meV_per_atom": 0, "magnetic_order": "none"}, "notes_on_the_results": {"notes": ["The free electrons' plasma energy is 3.17 eV (3.5 across c and 2.5 along c). The plasmon is given for light polarised across c, where the crystal conducts best. That polarisation's ε₁ first rises through zero at 0.77 eV, but with an ε₂ of 46 that is too damped to count as a plasmon. The lowest zero that is sharp, or has little loss, is the plasmon at 8.84 eV.", "For light polarised across c, the ε₂ of the transitions between bands is already over 1 at 0.3 eV, the lowest energy that is looked at, so no onset is given. A clear window, in which it stays under 1 just above the plasmon, is looked for only where the plasmon lies under 5 eV.", "At 633 nm, depending on the polarisation, it reflects 61% across c and 69% along c, a contrast of 8 points.", "The absorption of a small sphere of it in water has no strong, clear peak between 0.5 and 5 eV, but rises to 93 μm² per μm³ by 5 eV. The sphere's plasmon needs ε₁ near −3.5 and a small ε₂.", "From 0.3 eV, the lowest energy that is looked at, to 0.77 eV, ε₁ is negative for one polarisation and positive for another, and that is the widest of several such stretches. But to count as hyperbolic it has to be larger in size than ε₂ in both, and no such range is 0.05 eV wide. Within that stretch it comes nearest at 0.52 eV, where ε is −37 + 55i across c and 23 + 90i along c."]}, "run_times": {"this_property": ["r²SCAN single point with independent-particle optics (12 atoms, 256 k-points, 222 bands, k·p interpolation between the k-points): 2.8 min on 4 vCPUs (AMD EPYC)."]}}